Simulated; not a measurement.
{"formula": "Ba2Mn(AsO4)2", "space_group": "P-1", "property": "Bader charges", "method": {"name": "r²SCAN+U (U = 1.7 eV on Mn), with Bader's analysis of the density", "program": "our DFT code", "known_error": "In our tests on over 100 crystals, our DFT code's and VASP's mean charges of an element differed by 0.01 e in the median, and by about 0.3 e at most, in perchlorates, where our DFT code's match a calculation with all the electrons."}, "notes": ["A Bader charge is not an oxidation state: in a salt it's usually smaller, and in an alloy it also counts how the atoms share the space.", "Our own script averages the atoms' charges, and gives any maximum of the density on a bond between two like atoms of a non-metal or metalloid to those atoms.", "The remaining notes are on the crystal's structure and ground state.", "In our tests on oxides of divalent Mn or Ni, the gap in r²SCAN with a U was mostly too narrow, by up to 1.8 eV.", "r²SCAN+U can choose the wrong magnetic order, or give one to a crystal that really has none."], "caution": "The crystal's structure or ground state is in some doubt; see the notes after the results.", "values": {"mean_charges_e": {"Ba": 1.67, "Mn": 1.55, "As": 2.78, "O": -1.31}, "mean_basin_volumes_Å3": {"Ba": 24.6, "Mn": 11.6, "As": 7.8, "O": 16.4}}, "structure": {"cell": {"a": 5.287, "b": 5.771, "c": 7.242, "alpha": 75.2, "beta": 83.93, "gamma": 76.63}, "sites": [["Ba", "2i", 0.2375, 0.518, 0.6932], ["Mn", "1a", 0, 0, 0], ["As", "2i", 0.3624, 0.106, 0.245], ["O", "2i", 0.1726, 0.2658, 0.0564], ["O", "2i", 0.2783, 0.2761, 0.4086], ["O", "2i", 0.2904, 0.825, 0.2999], ["O", "2i", 0.319, 0.8994, 0.8173]], "relaxed_in": "r²SCAN+U (U = 1.7 eV on Mn)", "starting_structure": "a calculated one from the Open Quantum Materials Database"}, "ground_state": {"method": "r²SCAN+U", "program": "our DFT code", "energy_above_hull_meV_per_atom": 65, "magnetic_order": "antiferromagnetic"}, "notes_on_the_results": {"notes": ["The remaining notes are on the crystal's structure and ground state.", "Another structure of this formula, one from the Materials Project in space group P2_1/c, lies 59 meV per atom below the crystal."]}, "run_times": {"this_property": ["Our DFT code, r²SCAN+U single point with Bader charges (26 atoms, 112 k-points, spin-polarised): 2.1 min on 16 vCPUs (Intel Xeon)."]}}